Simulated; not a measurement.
{"formula": "SiC", "space_group": "F-43m", "property": "the elastic constants, and the bulk, shear and Young's moduli", "method": {"name": "small strains, starting from the crystal as relaxed in vdW-DF3-opt2", "program": "VASP 6.6.1", "run_in": "vdW-DF3-opt2", "as_run": ["VASP strained the relaxed crystal, in vdW-DF3-opt2."], "in_general": "The cell is strained slightly along each independent direction, its atoms are relaxed, and the elastic constants are read from the stresses, in the ground state's own method and magnetic order. The moduli are Hill's means for a dense polycrystal at 0 K. They say how a perfect crystal gives at first, and nothing of when it yields or breaks. Our DFT code, VASP or ABINIT gives the forces and stresses, and our own scripts fit the constants to them. Outside our DFT code they also relax the atoms, and they correct VASP's stress for its cutoff."}, "notes": ["VASP strained the relaxed crystal, in vdW-DF3-opt2."], "values": {"bulk_modulus_in_GPa": 216, "shear_modulus_in_GPa": 188, "Young's_modulus_in_GPa": 438}, "structure": {"cell": {"a": 4.369}, "sites": [["Si", "4a", 0, 0, 0], ["C", "4c", 0.25, 0.25, 0.25]], "relaxed_in": "vdW-DF3-opt2", "starting_structure": "a measured one from the Crystallography Open Database"}, "notes_on_the_results": {"notes": ["Elastic constants in GPa (atoms relaxed under strains of about 1%): C₁₁ = 387, C₁₂ = 130, C₄₄ = 244.", "A polycrystal, by Hill's mean: bulk modulus 216 GPa, shear modulus 188 GPa, Young's modulus 438 GPa, Poisson's ratio 0.16."]}, "run_times": {"this_calculation": ["The learned potential PET-OMat, finite-difference Hessian to precondition DFT's relaxation, 2 runs (2 atoms): 8 to 9 s each on 4 vCPUs (AMD EPYC).", "VASP, vdW-DF3-opt2 relaxation in a fixed cell for the elastic constants, 2 runs (2 atoms, 10×10×10 k-mesh, 2 steps): 21 to 22 s each on 16 vCPUs (AMD EPYC).", "Together these used 13 vCPU-minutes."]}}